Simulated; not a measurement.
{"formula": "PtSb2", "space_group": "Pa-3", "property": "optical response and colour of a metal", "method": {"name": "r²SCAN", "program": "dft", "known_error": "In our tests on 21 metals, its reflectance near 633 nm missed the measured one by 4 percentage points in the median, but by 19 to 28 in copper, TiN and AuAl₂, and in an earlier test by 38 in VN."}, "notes": ["The spectrum is that of independent particles, without local fields or spin–orbit coupling. The free electrons' damping isn't calculated, but taken as 0.1 eV. The transitions between bands are smeared by 0.1 eV, and their lifetimes, which would smooth peaks and dips, are left out.", "A reflectance is a flat surface's at normal incidence, and the colour is that of its mirror reflection in daylight. They and ε are means over polarisations. The film is free-standing and has that mean ε, and the sunlight is AM1.5G. The sphere is far smaller than the wavelength, and a value for a range is a mean over photon energy."], "caution": "Some of these results are doubtful; see the notes after them.", "structure": {"cell": {"a": 6.504}, "sites": [["Pt", "4a", 0, 0, 0], ["Sb", "8c", 0.3755, 0.3755, 0.3755]], "relaxed_in": "r²SCAN", "starting_structure": "a measured one from the Crystallography Open Database"}, "values": {"unscreened_plasma_energy_of_free_electrons_eV": null, "lowest_plasmon_eV": null, "interband_onset_eV": null, "reflectance_percent": {"450 nm": 60, "550 nm": 58, "633 nm": 56, "650 nm": 56}, "permittivity_at_633_nm": {"ε1": 23, "ε2": 31}, "interband_ε2": {"0.5 eV": 6.5, "0.75 eV": 8.0, "1 eV": 20, "1.25 eV": 16, "1.5 eV": 19, "2 eV": 32, "3 eV": 28, "5 eV": 8.1}, "colour_CIELAB": {"L*": 81, "a*": -1, "b*": -1, "C*": 2}, "sunlight_absorbed_by_an_opaque_piece_percent": 45, "daylight_through_a_10_nm_film_percent": 11, "absorption_of_a_small_sphere_in_water_um2_per_um3": {"400 to 700 nm": 7.0, "700 to 1350 nm": 1.8}, "mean_interband_ε2_from_800_to_2500_nm": 14}, "measured": ["The measured band gap is 0.11 eV, at about 10 K, taken here to be of the form with space group Pa-3 (quoted by Saeed et al., arXiv:1402.4256, 2014).", "A measured gap includes the effects of vibrations and of spin–orbit coupling, which usually narrow it, and an optical one is lower again by the exciton's binding. Where the gap is indirect, a value that isn't said to be direct or indirect may be the lowest direct gap."], "ground_state": {"method": "r²SCAN", "program": "dft", "energy_above_hull_meV_per_atom": 0, "magnetic_order": "none"}, "notes_on_the_results": {"notes": ["A gap has been measured in this crystal, though the bands that are used here have none. So it may really be no metal, and the results hold only for the calculated state.", "In this method it is a semimetal, whose few free carriers depend on how the Fermi level is smeared. Their plasma energy comes out about 0.7 eV, which is too rough to count as a value, and the plasmon gets none either.", "Up to 8 eV, the mean ε₂ of the transitions between bands has local peaks of 22 at 1.1 eV and 35 at 2.3 eV. It is already over 1 at 0.3 eV, the lowest energy that is looked at, so no onset is given.", "The absorption of a small sphere of it in water has no strong, clear peak between 0.5 and 5 eV, but rises to 66 μm² per μm³ by 5 eV. The sphere's plasmon needs ε₁ near −3.5 and a small ε₂.", "The remaining notes are on the crystal's structure and ground state.", "The ground state's bands, in r²SCAN, touch or overlap only slightly, and that functional can close a real gap."]}, "run_times": {"this_property": ["r²SCAN single point with independent-particle optics (12 atoms, 250 k-points, 98 empty bands): 16 min on 4 vCPUs (AMD EPYC)."]}}